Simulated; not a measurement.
{"reaction": "[Au(H₂O)₂]⁺ + SO₃²⁻ ⇌ [Au(SO₃)(H₂O)]⁻ + H₂O", "what": "Binding of SO₃²⁻, to give Au(I) with 1 × sulfite, at a net charge of −1", "ligand": {"name": "sulfite", "as_a_neutral_molecule": "H₂SO₃", "SMILES_without_its_movable_protons,_and_with_its_donors_numbered": "[O-:1][S:4]([O-:2])=[O:3]"}, "about": "An equilibrium in water at 25 °C and infinite dilution, of the sort that decides what wet etches, cleans and polishes dissolve and keep in solution. A complex here has one central atom, and is given in its lowest form found, with whatever number of bound waters that has. Ions and ligands are crossed to fill series, so many of these species would really precipitate, polymerise or react further, or form too slowly to be seen, and none of that is considered.", "series": ["Binding of SO₃²⁻, to give M(I) with 1 × sulfite, at a net charge of −1", "Binding of L, with a charge of −2, to give Au(I) with 1 × L, at a net charge of −1", "Binding of SO₃²⁻, to give Au(I) with n × sulfite, at a net charge of +1 − 2n"], "method": {"solvent": "There are two models of the water, both inside a continuum. The fuller one gives each solute 12 explicit outer waters, beyond any that are bound to its centre. The other has no outer waters. The continuum has no hydrogen bonds, and hydrates small or highly charged ions too weakly, so without outer waters a reaction that neutralises charge is often too favourable by many powers of ten.", "structures": "The learned potential OrbMol-v2, with a cheap continuum and corrections from DFT, searched the number of bound waters, the donors, the protons' places, the shape and the conformation. The lowest forms were then relaxed in B3LYP-D4 by PySCF, in C-PCM water with SMD's radii, with def2-SVP on H to F, def2-TZVP on heavier atoms (less the main groups' f functions), and diffuse functions on N, chalcogens and halogens. They were ranked by their free energy in ωB97M-V, the main method, less 8 kJ/mol for each bound water, which is our estimate of its gain from outer waters. The lowest was given outer waters, as were any close second and any likely form with one or two more bound waters, which may last only among outer ones. The lowest of those was then taken, by that method and the potential's vibrations, or by DFT's own where those were in doubt. It's used in every method. The model with no outer waters uses the form from which that cluster was begun, which needn't be its own lowest. Except under its clusters, a species is described below as it is with no outer waters.", "outer_waters": "The learned potential searched about 250 arrangements of the outer waters on that form, and B3LYP-D4 relaxed the whole of the likeliest cluster in which the solute keeps its protons and ligands. Its vibrations are from one-sided differences of DFT's forces, less the potential's estimate of their anharmonic error. A solute X has the chemical potential of X(H₂O)₁₂, less that of (H₂O)₁₂ at a twelfth of the liquid's concentration. One minimum so stands for the liquid's many arrangements. Bound waters may come off as it relaxes, which leaves more than 12 outer ones, and those further ones are subtracted at water's own chemical potential. The solute's conformation isn't searched again among the waters, so it may keep an inner hydrogen bond that they would really open. A free ligand, or an ion with only water's ligands, usually has the mean of two or three independent searches. Any CCSD(T) value with outer waters is ωB97M-V's, plus what CCSD(T) changes in the reaction without them, in which each proton is for this counted as H₃O⁺ less H₂O. There is none if a species has another form among the waters.", "free_energies": "All methods share the terms for nuclear motion: a rigid rotor with B3LYP-D4's unscaled harmonic vibrations, from differences of its forces, with Grimme's free-rotor entropy for modes under about 100 cm⁻¹. Small imaginary wavenumbers, which waters' nearly free turns often give, count as real. The terms include the spin's multiplicity and the symmetry number, which for a complex and its clusters is that of its donors on the nearest ideal polyhedron, halved if it's chiral and its ligand isn't. A linear complex has the whole molecule's, if that is larger. Other forms, conformers and orbital degeneracy aren't counted. Solutes are at 1 mol/L, and water is the pure liquid.", "energies": "Final energies are single points by PySCF, in the def2-TZVPD basis with density fitting, in SMD's continuum of water at 25 °C, with SMD18's radii for Br and I and at least 2 Å for each metal. Elements past Kr have def2's scalar-relativistic core potentials, and there is no other relativity, no spin–orbit coupling and no counterpoise correction. The second continuum is C-PCM, with 1.2 times the van der Waals radii (1.32 Å for H, and at least 2.4 Å for metals) and no surface tensions. The values in a vacuum are on the same structures. There most ions with two or more negative charges don't bind their last electrons, which only the basis holds in. CCSD(T) is a composite estimate of its basis limit in a vacuum, with ωB97M-V's solvation energy added: Hartree–Fock in quadruple zeta, MP2's correlation extrapolated from triple and quadruple zeta (both by PySCF), and Psi4's DLPNO-CCSD(T) less its local MP2 in triple zeta, with its normal cut-offs, but for a tight one on pairs and looser ones on triples. The bases are jun-cc-pV(n+d)Z for H, B to F and Al to Cl, cc-pwCVnZ for the d block, and aug-cc-pwCVnZ less its highest diffuse shell for the heavier p block, with core potentials from Cu on. The d block's outer cores and the heavier p block's d shells are correlated, and other cores are frozen. On 14 small reactions of ours, the local approximation was 0.014 eV (0.6% of their mean size) from canonical CCSD(T) on average, and at most 0.04 eV (3%), and bound every complex a little too weakly.", "water": "With outer waters, a water molecule's chemical potential is the step from (H₂O)₁₂ to (H₂O)₁₃, by the means of about 16 searches of each. Without them, it's that of one molecule in the continuum, at 55.34 mol/L.", "properties": "Charges, spins and Wiberg's bond orders are of ωB97M-V's orbitals in SMD, in intrinsic atomic orbitals that are built on the free atoms' Hartree–Fock orbitals. The frontier levels are that calculation's too, where the lowest empty one is often a diffuse state, and the dipole is about the centre of mass.", "tests": "Of 464 species that were searched again with twice the starts, 13 came out over 14 kJ/mol lower with outer waters, which is 2.5 powers of ten in a constant, and 13 as much higher. The largest fall was 25 kJ/mol. Of 925 searches of outer waters on ions that had several, 1 ended over 25 kJ/mol above their middle one, or the lower of two. Such a stray is left out, but wouldn't be noticed in a complex with a ligand, which nearly always has only one. In 189 reactions with no outer waters, ωB97M-V/def2-QZVPPD was 2.9 kJ/mol from the main method on average (4.2% of their free energies' mean size). In 189 reactions with no outer waters, ωB97M-V by Psi4 was 0.9 kJ/mol from the main method on average (1.3% of their free energies' mean size).", "runs": "The runs below include those on rival forms, whose warnings needn't apply to the forms that are used."}, "results": [{"model": "with 12 outer waters", "equation": "[Au(H₂O)₂]⁺ + SO₃²⁻ ⇌ [Au(SO₃)(H₂O)]⁻ + H₂O", "known_error": "Against 553 binding constants that were measured, or follow from measured constants, ωB97M-V's values with 12 outer waters were 2.5 powers of ten off on average (50% of their mean size), with a mean error of +1.8. The other methods' average misses were: PBE0-D3(BJ) 3.3, r²SCAN-D4 2.9, CCSD(T) 2.5 (on 131). Between like-charged cases that differ only in the ion or the ligand, the 2741 changes were off by 67% of their measured mean size, and 92% of the 1754 of a power of ten or more had the right sign. Within one oxidation state, the 2708 changes were off by 67% of their measured mean size, and 92% of the 1736 of a power of ten or more had the right sign. The check of ωB97M-V, whose marks were 2 powers of ten, 50% and 85%, was missed. For the 172 with a ligand that we class, like this one, as binding by two donors, the mean error was +2.3, with a standard deviation of 1.8. For the 7 with this case's charges, the mean error was +0.3, with a standard deviation of 2.8. Too few have this ion or this ligand to give an error for those.", "scatter": "Independent searches of one solute's outer waters scatter by about 6 kJ/mol, which here is a standard deviation of about 1.3 in the value.", "log₁₀ K of binding": {"ωB97M-V": 17.0, "PBE0-D3(BJ)": 19.3, "r²SCAN-D4": 19.5, "CCSD(T)": 23.0}, "agreement": "The 4 methods agree in sign, and span 6.0, or 35% of ωB97M-V's value. They share the structures and the model of the water, whose errors aren't in that spread."}, {"model": "with no outer waters", "equation": "[Au(H₂O)₂]⁺ + SO₃²⁻ ⇌ [Au(SO₃)(H₂O)]⁻ + H₂O", "known_error": "Against 553 binding constants that were measured, or follow from measured constants, ωB97M-V's values with no outer waters were 9.3 powers of ten off on average (185% of their mean size), with a mean error of +9.3. The other methods' average misses were: PBE0-D3(BJ) 10.0, r²SCAN-D4 10.1, LC-ωPBE-D3(BJ) 10.4, CCSD(T) 9.1 (on 188). Between like-charged cases that differ only in the ion or the ligand, the 2741 changes were off by 121% of their measured mean size, and 93% of the 1754 of a power of ten or more had the right sign. Within one oxidation state, the 2708 changes were off by 120% of their measured mean size, and 93% of the 1736 of a power of ten or more had the right sign. The check of ωB97M-V, whose marks were 2 powers of ten, 50% and 85%, was missed. For the 172 with a ligand that we class, like this one, as binding by two donors, the mean error was +9.8, with a standard deviation of 4.6. For the 7 with this case's charges, the mean error was +9.1, with a standard deviation of 3.3. Too few have this ion or this ligand to give an error for those.", "log₁₀ K of binding": {"ωB97M-V": 27.7, "PBE0-D3(BJ)": 32.7, "r²SCAN-D4": 34.7, "LC-ωPBE-D3(BJ)": 29.8, "CCSD(T)": 33.7}, "agreement": "The 5 methods agree in sign, and span 7.0, or 25% of ωB97M-V's value. They share the structures and the model of the water, whose errors aren't in that spread.", "in_another_continuum": {"ωB97M-V in C-PCM": 32.8}}], "free_energy's_parts_kJ_per_mol": {"ωB97M-V energy in a vacuum": -1050.8, "ωB97M-V SMD solvation": 880.2, "B3LYP-D4 nuclear motion, with spin and symmetry": 12.2, "total with no outer waters": -158.4, "ωB97M-V change to the model with outer waters": 61.3, "total with 12 outer waters": -97.1}, "species": [{"species": "[Au(H₂O)₂]⁺", "spin": "singlet", "coordination_number": 2, "shape": "linear", "bonds_to_the_centre": [{"donor": "H₂O", "B3LYP-D4_lengths_Å": [2.071, 2.071], "ωB97M-V_bond_orders": [0.32, 0.32]}], "ωB97M-V_charges_e": {"Au": 0.61, "H₂O, on average": 0.2}, "most_positive_proton": {"on": "O", "ωB97M-V_charge_e": 0.456, "B3LYP-D4_bond_length_Å": 0.975}, "ωB97M-V_levels_eV": {"highest filled": -10.307, "lowest empty": 0.31}, "ωB97M-V_dipole_D": 3.7, "ωB97M-V_SMD_solvation_energy_kJ_per_mol": -307.2, "CCSD_T1_diagnostic": 0.0131, "B3LYP-D4_zero_point_energy_kJ_per_mol": 132.3, "B3LYP-D4_symmetric_stretch_of_the_bonds_to_the_centre_cm⁻¹": 413, "symmetry_number": 2, "searched": {"relaxations by the learned potential": 264, "constitutions ranked by DFT": 5, "forms that DFT began to relax": 6}, "its_clusters_with_outer_waters": [{"hydrogen_bonds_given_to_the_outer_waters": 4, "hydrogen_bonds_taken_from_them": 1, "ωB97M-V_charge_on_them_e": 0.39, "B3LYP-D4_bonds_to_the_centre_Å": {"H₂O": [2.047, 2.049]}, "ωB97M-V_chemical_potential_less_that_with_no_outer_waters_kJ_per_mol": -19.6}, {"hydrogen_bonds_given_to_the_outer_waters": 4, "hydrogen_bonds_taken_from_them": 0, "ωB97M-V_charge_on_them_e": 0.42, "B3LYP-D4_bonds_to_the_centre_Å": {"H₂O": [2.046, 2.055]}, "ωB97M-V_chemical_potential_less_that_with_no_outer_waters_kJ_per_mol": -24.2}, {"hydrogen_bonds_given_to_the_outer_waters": 4, "hydrogen_bonds_taken_from_them": 0, "ωB97M-V_charge_on_them_e": 0.4, "B3LYP-D4_bonds_to_the_centre_Å": {"H₂O": [2.044, 2.048]}, "ωB97M-V_chemical_potential_less_that_with_no_outer_waters_kJ_per_mol": -22.8}]}, {"species": "SO₃²⁻", "spin": "singlet", "ωB97M-V_most_negative_donor's_charge_e": -1.2, "ωB97M-V_levels_eV": {"highest filled": -7.497, "lowest empty": 1.403}, "ωB97M-V_dipole_D": 2.82, "ωB97M-V_SMD_solvation_energy_kJ_per_mol": -1006.7, "CCSD_T1_diagnostic": 0.023, "B3LYP-D4_zero_point_energy_kJ_per_mol": 24.2, "symmetry_number": 3, "searched": {"relaxations by the learned potential": 176, "constitutions ranked by DFT": 1, "forms that DFT began to relax": 4}, "its_clusters_with_outer_waters": [{"hydrogen_bonds_given_to_the_outer_waters": 0, "hydrogen_bonds_taken_from_them": 9, "ωB97M-V_charge_on_them_e": -0.74, "ωB97M-V_chemical_potential_less_that_with_no_outer_waters_kJ_per_mol": -51.6}, {"hydrogen_bonds_given_to_the_outer_waters": 0, "hydrogen_bonds_taken_from_them": 8, "ωB97M-V_charge_on_them_e": -0.67, "ωB97M-V_chemical_potential_less_that_with_no_outer_waters_kJ_per_mol": -49.1}, {"hydrogen_bonds_given_to_the_outer_waters": 0, "hydrogen_bonds_taken_from_them": 9, "ωB97M-V_charge_on_them_e": -0.72, "ωB97M-V_chemical_potential_less_that_with_no_outer_waters_kJ_per_mol": -54.0}]}, {"species": "[Au(SO₃)(H₂O)]⁻", "spin": "singlet", "coordination_number": 2, "shape": "linear", "opposite_each_other": ["H₂O and S of SO₃"], "bonds_to_the_centre": [{"donor": "S of SO₃", "B3LYP-D4_lengths_Å": [2.272], "ωB97M-V_bond_orders": [0.63]}, {"donor": "H₂O", "B3LYP-D4_lengths_Å": [2.169], "ωB97M-V_bond_orders": [0.16]}], "ωB97M-V_charges_e": {"Au": 0.25, "SO₃": -1.38, "H₂O": 0.13}, "most_positive_proton": {"on": "O", "ωB97M-V_charge_e": 0.447, "B3LYP-D4_bond_length_Å": 0.974}, "ωB97M-V_levels_eV": {"highest filled": -8.657, "lowest empty": 0.705}, "ωB97M-V_dipole_D": 21.91, "ωB97M-V_SMD_solvation_energy_kJ_per_mol": -402.9, "CCSD_T1_diagnostic": 0.0205, "B3LYP-D4_zero_point_energy_kJ_per_mol": 97.3, "symmetry_number": 1, "searched": {"relaxations by the learned potential": 660, "constitutions ranked by DFT": 30, "forms that DFT began to relax": 11}, "B3LYP-D4_harmonic_wavenumbers_cm⁻¹": "46 98 100 228 232 235 350 482 486 534 619 671 968 1058 1060 1583 3720 3791", "B3LYP-D4_atoms_Å": "Au 0.000 0.000 0.000; O -0.621 1.533 -2.600; S -0.457 1.896 -1.166; O -1.714 2.488 -0.632; O 0.676 2.847 -0.998; O 0.469 -1.821 1.081; H -0.266 -2.460 1.071; H 0.653 -1.653 2.023", "its_clusters_with_outer_waters": [{"hydrogen_bonds_given_to_the_outer_waters": 2, "hydrogen_bonds_taken_from_them": 7, "ωB97M-V_charge_on_them_e": -0.24, "B3LYP-D4_bonds_to_the_centre_Å": {"S of SO₃": [2.262], "H₂O": [2.112]}, "ωB97M-V_chemical_potential_less_that_with_no_outer_waters_kJ_per_mol": -21.5}], "the_first_cluster's_B3LYP-D4_atoms_Å": "Au 0.000 0.000 0.000; O -1.265 1.754 -2.167; S -0.418 2.012 -0.945; O -1.220 2.778 0.053; O 0.774 2.810 -1.350; O 0.031 -1.845 1.027; H -0.382 -2.533 0.414; H -0.657 -1.689 1.739; O -2.334 3.907 -3.513; H -1.742 4.598 -3.147; H -1.945 3.088 -3.130; O -3.053 0.960 1.366; H -2.371 1.586 1.042; H -3.744 1.549 1.755; O -1.125 -3.509 -0.651; H -1.721 -4.138 -0.217; H -1.712 -2.924 -1.205; O -0.687 -0.464 -3.715; H -0.819 0.363 -3.196; H 0.214 -0.748 -3.498; O -2.583 -1.890 -2.255; H -1.893 -1.461 -2.815; H -3.056 -1.128 -1.855; O -3.697 0.593 -1.389; H -3.617 0.647 -0.411; H -2.855 0.986 -1.708; O -4.700 3.224 -2.161; H -3.929 3.524 -2.696; H -4.489 2.295 -1.931; O -1.890 -1.136 2.754; H -2.581 -1.802 2.892; H -2.341 -0.388 2.287; O -3.589 4.288 0.150; H -2.727 3.824 0.089; H -4.068 3.978 -0.654; O 3.183 1.379 -1.443; H 2.971 0.565 -0.962; H 2.347 1.894 -1.419; O -4.808 2.927 2.185; H -4.430 3.484 1.454; H -5.731 2.774 1.933; O -0.222 5.352 -2.234; H 0.216 4.522 -1.945; H 0.403 5.759 -2.854"}], "run_times": ["a search by a learned potential (OrbMol-v2, with a cheap continuum), with single points by B3LYP-D4 in C-PCM water in PySCF, 3 runs (3 to 7 atoms): 18 to 46 s each on 8 vCPUs (AMD EPYC).", "relaxation of the likeliest forms by B3LYP-D4 in C-PCM water, in PySCF, 5 runs (3 to 10 atoms): 17 to 356 s each on 4 vCPUs (AMD EPYC).", "a search by a learned potential (OrbMol-v2, with a cheap continuum), with single points and forces by B3LYP-D4 in C-PCM water in PySCF (10 atoms): 76 s on 8 vCPUs (AMD EPYC).", "vibrations by B3LYP-D4 in C-PCM water, in PySCF, 4 runs (3 to 8 atoms): 5 to 126 s each on 4 vCPUs (AMD EPYC).", "def2-TZVPD single points in PySCF, in four functionals in SMD water, and in ωB97M-V also in C-PCM and a vacuum, 5 runs (3 to 8 atoms): 11 to 231 s each on 4 vCPUs (AMD EPYC, Intel Xeon).", "a search for forms with more bound waters by a learned potential (OrbMol-v2, with a cheap continuum), with single points by B3LYP-D4 in C-PCM water in PySCF, 2 runs (10 to 11 atoms): 23 to 28 s each on 8 vCPUs (Intel Xeon).", "a search of outer waters by a learned potential (OrbMol-v2, with a cheap continuum), 7 runs (40 to 44 atoms): 334 to 790 s each on 32 vCPUs (AMD EPYC, Intel Xeon).", "relaxation with outer waters by B3LYP-D4 in C-PCM water, in PySCF, 7 runs (40 to 44 atoms): 338 to 593 s each on 16 vCPUs (AMD EPYC, Intel Xeon).", "vibrations with outer waters by B3LYP-D4 in C-PCM water, in PySCF, 7 runs (40 to 44 atoms): 1,008 to 2,081 s each on 32 vCPUs (AMD EPYC, Intel Xeon).", "def2-TZVPD single points in PySCF, in three functionals in SMD water, 6 runs (40 to 43 atoms): 898 to 1,358 s each on 8 vCPUs (AMD EPYC, Intel Xeon).", "a search by a learned potential (OrbMol-v2, with a cheap continuum), with single points by B3LYP-D4 in C-PCM water in PySCF (11 atoms): 74 s on 16 vCPUs (AMD EPYC).", "a search by a learned potential (OrbMol-v2, with a cheap continuum), with single points and forces by B3LYP-D4 in C-PCM water in PySCF, 2 runs (11 atoms): 61 to 110 s each on 16 vCPUs (AMD EPYC).", "relaxation of the likeliest forms by B3LYP-D4 in C-PCM water, in PySCF (11 atoms): 133 s on 8 vCPUs (AMD EPYC).", "def2-TZVPD single points in PySCF, in three functionals in SMD water (44 atoms): 796 s on 16 vCPUs (AMD EPYC)."]}